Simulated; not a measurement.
{"material": "amorphous Hf₁O₁.₂₂N₀.₅₂ on Si₃Ge", "family": "amorphous insulators on silicon, germanium and other cubic channels", "design": {"channel": "Si3Ge", "host": "Hf", "guest": "Hf", "share": 0.5, "nitrogen": 0.3}, "what": "one periodic stack of amorphous Hf₁O₁.₂₂N₀.₅₂ and Si₃Ge(001), with two interfaces", "formula": "Hf42Ge24N26O61Si64", "method": "A stack is periodic, with two abrupt interfaces on Si₃Ge(001), and has no native oxide, interlayer, hydrogen or fixed charge. The insulator has just enough extra anions to take the electrons of the faces' cut bonds. The channel is an unstrained, ordered cell of eight atoms, and not a random alloy. The insulator was melted and quenched between the faces by the learned potential PET-MAD, with every mass set to 25 u, under restraints that keep the channel whole, its back bonds free of anions, the anions apart and the film unpolarised. Then r²SCAN relaxed it for up to about eight steps at one k-point, with the channel's inner planes held, and lined up the two sides by the potentials at their atoms. The insulator's edges are medians over 6 cells of the glass alone, which PET-MAD quenched and r²SCAN relaxed. They are from PBE0 with 1/ε∞ of exact exchange, in one snapshot of PET-MAD's zero-point and 300 K vibrations. The channel's edges are HSE06's at r²SCAN's lattice, with the valence edge raised as spin–orbit coupling raises r²SCAN's. The code is our DFT code, but for the channel's lattice and spin–orbit shift and the glass's ε∞, which are VASP's.", "check_against_measurements": {"summary": "This method failed its check, against internal photoemission from one group on 12 channels and photoemission from seven groups on silicon. Between channels, a change in the insulator's conduction edge over the channel's valence edge was 0.68 eV off (root mean square), where 0.5 was allowed and predicting no change gives 0.70. A change of insulator was 0.69 eV off for electrons, against 0.64, and 0.87 for holes, against 0.92. Without silica, both were about twice as far off as predicting no change. Against internal photoemission, the conduction edges of insulators other than silica lay 0.5 eV too low on silicon, on average, and 0.5 eV too high on germanium. Barriers for holes were 0.7 eV too high on average, and Al₂O₃'s and HfO₂'s on silicon 0.9 to 2.3 eV too high. Nine of the alloy channels weren't compared, SiGe among them. The channel's gap, which the barrier for electrons subtracts, is unchecked, as are the density, the permittivity and the bonds.", "properties": {}}, "caveats": ["The potential feels no long-range field, and it sets where the ions near the interface end up, and so the interface's dipole. Melting eight pairs again in r²SCAN moved their mean barriers by up to 0.7 eV, and the standard errors leave that out.", "A stack has a gap if r²SCAN gives it over 0.3 eV at its one k-point. The others are averaged in, and the mean is unsound if they are the majority.", "By our own rule, a cell is partly crystallised if its cations' strongest Bragg peak is over half a perfect crystal's. Glassy ones have 0.15 to 0.4 of it, and some lie between.", "The hybrid's gaps of these glasses can miss those of real films by about 2 eV either way. Silica's is 9.9 eV against a measured 8.9 (Afanas'ev and Stesmans, 2000)."], "against_photoemission": "This very pair wasn't compared. In the check's HfO₂ on Si, the insulator's conduction edge over the channel's valence edge is 0.65 eV below the median of 3 series of measurements (whose values span 0.1 eV), and the barrier for holes is 1.12 eV above the median of 6 series of measurements (whose values span 0.6 eV). Nitrogen moves the valence edge, and this design may miss by another amount.", "this_stack": {"electron_barrier_ev": 1.516, "hole_barrier_ev": 1.874, "r2scan_gap_at_one_k_point_ev": 0.139}, "mean_of_all_stacks": {"electron_barrier_ev": 1.477, "hole_barrier_ev": 1.916, "percent_with_a_gap": 70.0}, "partly_crystallised": false, "strongest_bragg_peak_of_the_cations": 0.3, "mean_atom_of_the_channel_faces": {"bonds_to_insulator_anions": 1.938, "bonds_to_insulator_cations": 0.062, "bonds_along_the_face": 0.0, "share_with_under_four_bonds": 0.062}, "largest_force_left_ev_angstrom": 0.097, "quench_ps": 13.8, "structure_from_learned_potential": {"lattice_angstrom": [[10.99, 0.0, 0.0], [0.0, 10.99, 0.0], [0.0, 0.0, 30.177]], "sites_fractional": [["Si", 0.0173, 0.04, 0.4496], ["Si", 0.2257, 0.2349, 0.4551], ["Si", 0.0121, 0.5367, 0.4627], ["Si", 0.2317, 0.7262, 0.4604], ["Si", 0.5183, 0.0235, 0.4596], ["Si", 0.7335, 0.2282, 0.4603], ["Si", 0.5183, 0.5328, 0.4612], ["Si", 0.7459, 0.7152, 0.464], ["Ge", 0.118, 0.3859, 0.4147], ["Si", 0.3783, 0.1311, 0.4124], ["Ge", 0.1302, 0.878, 0.4127], ["Si", 0.3763, 0.6293, 0.4127], ["Ge", 0.6208, 0.3768, 0.4169], ["Si", 0.8702, 0.1373, 0.4076], ["Ge", 0.6325, 0.8717, 0.4187], ["Si", 0.8757, 0.6254, 0.4105], ["Si", 0.0002, 0.2592, 0.3646], ["Ge", 0.2563, 0.0029, 0.3651], ["Si", 0.0007, 0.7525, 0.3658], ["Ge", 0.2523, 0.5014, 0.3658], ["Si", 0.5009, 0.2537, 0.3662], ["Ge", 0.7499, 0.9972, 0.3657], ["Si", 0.5018, 0.755, 0.3673], ["Ge", 0.7495, 0.4973, 0.366], ["Si", 0.1236, 0.1264, 0.3187], ["Si", 0.3764, 0.3736, 0.3187], ["Si", 0.1236, 0.6264, 0.3187], ["Si", 0.3764, 0.8736, 0.3187], ["Si", 0.6236, 0.1264, 0.3187], ["Si", 0.8764, 0.3736, 0.3187], ["Si", 0.6236, 0.6264, 0.3187], ["Si", 0.8764, 0.8736, 0.3187], ["Si", 0.9986, 0.0014, 0.2741], ["Si", 0.2514, 0.2486, 0.2741], ["Si", 0.9986, 0.5014, 0.2741], ["Si", 0.2514, 0.7486, 0.2741], ["Si", 0.4986, 0.0014, 0.2741], ["Si", 0.7514, 0.2486, 0.2741], ["Si", 0.4986, 0.5014, 0.2741], ["Si", 0.7514, 0.7486, 0.2741], ["Ge", 0.1236, 0.3736, 0.2286], ["Si", 0.3764, 0.1264, 0.2286], ["Ge", 0.1236, 0.8736, 0.2286], ["Si", 0.3764, 0.6264, 0.2286], ["Ge", 0.6236, 0.3736, 0.2286], ["Si", 0.8764, 0.1264, 0.2286], ["Ge", 0.6236, 0.8736, 0.2286], ["Si", 0.8764, 0.6264, 0.2286], ["Si", 0.9986, 0.2486, 0.1821], ["Ge", 0.2514, 0.0014, 0.1821], ["Si", 0.9986, 0.7486, 0.1821], ["Ge", 0.2514, 0.5014, 0.1821], ["Si", 0.4986, 0.2486, 0.1821], ["Ge", 0.7514, 0.0014, 0.1821], ["Si", 0.4986, 0.7486, 0.1821], ["Ge", 0.7514, 0.5014, 0.1821], ["Si", 0.1236, 0.1264, 0.1366], ["Si", 0.3764, 0.3736, 0.1366], ["Si", 0.1236, 0.6264, 0.1366], ["Si", 0.3764, 0.8736, 0.1366], ["Si", 0.6236, 0.1264, 0.1366], ["Si", 0.8764, 0.3736, 0.1366], ["Si", 0.6236, 0.6264, 0.1366], ["Si", 0.8764, 0.8736, 0.1366], ["Si", 0.9984, 0.0059, 0.091], ["Si", 0.2492, 0.2484, 0.0899], ["Si", 0.999, 0.5028, 0.0918], ["Si", 0.2534, 0.7477, 0.0921], ["Si", 0.4924, 0.0104, 0.0925], ["Si", 0.7469, 0.252, 0.0926], ["Si", 0.503, 0.4984, 0.0915], ["Si", 0.7526, 0.7454, 0.0922], ["Ge", 0.1203, 0.3762, 0.0455], ["Si", 0.3764, 0.132, 0.0417], ["Ge", 0.1329, 0.88, 0.048], ["Si", 0.3803, 0.6243, 0.0474], ["Ge", 0.6325, 0.3788, 0.0443], ["Si", 0.8709, 0.1354, 0.0469], ["Ge", 0.6206, 0.879, 0.0534], ["Si", 0.87, 0.6156, 0.0451], ["Si", 0.9771, 0.2693, 0.9997], ["Ge", 0.2734, 0.9799, 0.9935], ["Si", 0.9771, 0.7752, 0.0111], ["Ge", 0.2697, 0.4861, 0.9991], ["Si", 0.4841, 0.2808, 0.9982], ["Ge", 0.7533, 0.9907, 0.0031], ["Si", 0.4917, 0.769, 0.0072], ["Ge", 0.7619, 0.4878, 0.9861], ["Hf", 0.7928, 0.5718, 0.66], ["O", 0.3263, 0.4917, 0.8743], ["O", 0.4987, 0.7123, 0.5824], ["Hf", 0.8905, 0.3944, 0.8837], ["O", 0.0475, 0.8597, 0.5655], ["O", 0.7569, 0.1791, 0.6995], ["N", 0.0805, 0.5431, 0.8495], ["O", 0.6229, 0.1316, 0.4798], ["O", 0.4337, 0.5891, 0.7015], ["Hf", 0.6469, 0.7934, 0.6246], ["O", 0.4407, 0.6302, 0.7872], ["O", 0.2996, 0.896, 0.7116], ["Hf", 0.9024, 0.8855, 0.9283], ["Hf", 0.7747, 0.6777, 0.8365], ["Hf", 0.2987, 0.1368, 0.7913], ["Hf", 0.3662, 0.4755, 0.7506], ["O", 0.1836, 0.0689, 0.8457], ["N", 0.8951, 0.4096, 0.601], ["O", 0.2208, 0.6518, 0.7618], ["Hf", 0.122, 0.2979, 0.7321], ["Hf", 0.3902, 0.9397, 0.6516], ["O", 0.5403, 0.2292, 0.9502], ["Hf", 0.8793, 0.2485, 0.5648], ["O", 0.2692, 0.27, 0.8948], ["N", 0.8837, 0.8903, 0.9966], ["O", 0.7258, 0.9634, 0.7583], ["Hf", 0.996, 0.8138, 0.5071], ["O", 0.9212, 0.5423, 0.9185], ["O", 0.9699, 0.5166, 0.6764], ["O", 0.7862, 0.7717, 0.9002], ["N", 0.2964, 0.8293, 0.6099], ["N", 0.4541, 0.2539, 0.5719], ["N", 0.181, 0.1228, 0.7411], ["Hf", 0.3372, 0.918, 0.8815], ["N", 0.1385, 0.8767, 0.7829], ["O", 0.8802, 0.1694, 0.6305], ["N", 0.7991, 0.4746, 0.8295], ["O", 0.4255, 0.7648, 0.9032], ["O", 0.4251, 0.3478, 0.7043], ["Hf", 0.8845, 0.3121, 0.6753], ["O", 0.1242, 0.1308, 0.4681], ["N", 0.7282, 0.9916, 0.941], ["O", 0.8791, 0.3555, 0.9736], ["O", 0.387, 0.8616, 0.9907], ["O", 0.9447, 0.9799, 0.4909], ["O", 0.4508, 0.4966, 0.5069], ["O", 0.8069, 0.269, 0.504], ["Hf", 0.412, 0.2875, 0.6382], ["N", 0.9013, 0.8059, 0.8132], ["Hf", 0.1204, 0.1506, 0.6237], ["Hf", 0.8408, 0.8043, 0.7465], ["N", 0.9684, 0.6217, 0.7583], ["Hf", 0.7106, 0.0916, 0.6387], ["N", 0.3891, 0.3883, 0.9749], ["O", 0.0136, 0.6316, 0.592], ["N", 0.0998, 0.6602, 0.4798], ["O", 0.9317, 0.1002, 0.8133], ["O", 0.0554, 0.7818, 0.6868], ["Hf", 0.8407, 0.4875, 0.7612], ["N", 0.0752, 0.2937, 0.6636], ["O", 0.043, 0.1797, 0.566], ["O", 0.1942, 0.5532, 0.953], ["Hf", 0.3276, 0.817, 0.7771], ["Hf", 0.0808, 0.6986, 0.8106], ["N", 0.7187, 0.6657, 0.7726], ["O", 0.0213, 0.7528, 0.959], ["Hf", 0.1125, 0.7964, 0.6207], ["O", 0.0391, 0.2948, 0.8752], ["O", 0.2774, 0.2958, 0.4996], ["O", 0.3018, 0.7709, 0.5055], ["Hf", 0.8646, 0.5822, 0.558], ["Hf", 0.1193, 0.9551, 0.7197], ["Hf", 0.4072, 0.8415, 0.5514], ["Hf", 0.5944, 0.2842, 0.7254], ["O", 0.5875, 0.7346, 0.9679], ["N", 0.466, 0.9801, 0.5101], ["O", 0.9373, 0.9753, 0.7302], ["O", 0.0632, 0.7912, 0.8754], ["O", 0.1052, 0.9813, 0.6479], ["N", 0.8334, 0.7291, 0.5117], ["Hf", 0.8412, 0.1189, 0.7594], ["Hf", 0.6358, 0.3556, 0.832], ["O", 0.2859, 0.7499, 0.8403], ["N", 0.3879, 0.9716, 0.8167], ["N", 0.4998, 0.7907, 0.6676], ["N", 0.7319, 0.4316, 0.7025], ["O", 0.9438, 0.4838, 0.507], ["O", 0.561, 0.2028, 0.6611], ["Hf", 0.0238, 0.9581, 0.8311], ["O", 0.5341, 0.4033, 0.7766], ["O", 0.2045, 0.4576, 0.7146], ["O", 0.2085, 0.375, 0.589], ["N", 0.2543, 0.3311, 0.7903], ["Hf", 0.3561, 0.389, 0.5469], ["N", 0.7328, 0.6328, 0.6019], ["Hf", 0.5716, 0.6995, 0.7273], ["O", 0.4954, 0.9851, 0.9068], ["Hf", 0.1044, 0.6171, 0.7111], ["O", 0.6577, 0.0213, 0.8465], ["N", 0.2413, 0.0032, 0.935], ["O", 0.55, 0.4777, 0.8742], ["Hf", 0.5457, 0.1059, 0.5523], ["O", 0.9876, 0.0201, 0.8964], ["O", 0.5148, 0.2392, 0.8628], ["Hf", 0.3904, 0.6456, 0.6362], ["Hf", 0.1855, 0.3914, 0.8495], ["O", 0.747, 0.2746, 0.884], ["O", 0.0611, 0.1941, 0.9657], ["O", 0.6038, 0.727, 0.8546], ["Hf", 0.4387, 0.6337, 0.855], ["O", 0.6312, 0.6233, 0.4763], ["N", 0.5265, 0.9792, 0.6033], ["O", 0.6966, 0.229, 0.7826], ["O", 0.5118, 0.8463, 0.7588], ["Hf", 0.635, 0.1196, 0.9007], ["Hf", 0.6071, 0.832, 0.9129], ["Hf", 0.5644, 0.0051, 0.7904], ["O", 0.4766, 0.1457, 0.7599], ["Hf", 0.1336, 0.1376, 0.9086], ["O", 0.1975, 0.6191, 0.6447], ["Hf", 0.0771, 0.4631, 0.6194], ["Hf", 0.4283, 0.3554, 0.9071], ["N", 0.7343, 0.7249, 0.6889], ["Hf", 0.0771, 0.6282, 0.912], ["O", 0.3033, 0.1373, 0.64], ["O", 0.7149, 0.1503, 0.5749], ["O", 0.4115, 0.4719, 0.6152], ["O", 0.7641, 0.927, 0.6369], ["N", 0.9391, 0.3118, 0.7448]]}, "structure_after_r2scan": {"lattice_angstrom": [[10.99, 0.0, 0.0], [0.0, 10.99, 0.0], [0.0, 0.0, 30.177]], "sites_fractional": [["Si", 0.0191, 0.0302, 0.449], ["Si", 0.2318, 0.2234, 0.4536], ["Si", 0.0104, 0.5307, 0.4605], ["Si", 0.2314, 0.7187, 0.4604], ["Si", 0.5207, 0.0119, 0.4591], ["Si", 0.7367, 0.2151, 0.4593], ["Si", 0.5205, 0.5232, 0.4598], ["Si", 0.7492, 0.707, 0.464], ["Ge", 0.1202, 0.3794, 0.4141], ["Si", 0.3818, 0.1212, 0.4102], ["Ge", 0.1321, 0.8712, 0.4122], ["Si", 0.3767, 0.6236, 0.4125], ["Ge", 0.6246, 0.3686, 0.4166], ["Si", 0.8729, 0.1291, 0.4067], ["Ge", 0.6356, 0.865, 0.4164], ["Si", 0.8768, 0.6215, 0.4076], ["Si", 0.9991, 0.2562, 0.3648], ["Ge", 0.2543, 0.9998, 0.3644], ["Si", 0.0002, 0.7514, 0.3652], ["Ge", 0.2511, 0.4995, 0.3658], ["Si", 0.5006, 0.251, 0.3659], ["Ge", 0.7493, 0.995, 0.3648], ["Si", 0.5006, 0.7509, 0.3672], ["Ge", 0.7474, 0.4945, 0.3655], ["Si", 0.1236, 0.1264, 0.3187], ["Si", 0.3764, 0.3736, 0.3187], ["Si", 0.1236, 0.6264, 0.3187], ["Si", 0.3764, 0.8736, 0.3187], ["Si", 0.6236, 0.1264, 0.3187], ["Si", 0.8764, 0.3736, 0.3187], ["Si", 0.6236, 0.6264, 0.3187], ["Si", 0.8764, 0.8736, 0.3187], ["Si", 0.9986, 0.0014, 0.2741], ["Si", 0.2514, 0.2486, 0.2741], ["Si", 0.9986, 0.5014, 0.2741], ["Si", 0.2514, 0.7486, 0.2741], ["Si", 0.4986, 0.0014, 0.2741], ["Si", 0.7514, 0.2486, 0.2741], ["Si", 0.4986, 0.5014, 0.2741], ["Si", 0.7514, 0.7486, 0.2741], ["Ge", 0.1236, 0.3736, 0.2286], ["Si", 0.3764, 0.1264, 0.2286], ["Ge", 0.1236, 0.8736, 0.2286], ["Si", 0.3764, 0.6264, 0.2286], ["Ge", 0.6236, 0.3736, 0.2286], ["Si", 0.8764, 0.1264, 0.2286], ["Ge", 0.6236, 0.8736, 0.2286], ["Si", 0.8764, 0.6264, 0.2286], ["Si", 0.9986, 0.2486, 0.1821], ["Ge", 0.2514, 0.0014, 0.1821], ["Si", 0.9986, 0.7486, 0.1821], ["Ge", 0.2514, 0.5014, 0.1821], ["Si", 0.4986, 0.2486, 0.1821], ["Ge", 0.7514, 0.0014, 0.1821], ["Si", 0.4986, 0.7486, 0.1821], ["Ge", 0.7514, 0.5014, 0.1821], ["Si", 0.1236, 0.1264, 0.1366], ["Si", 0.3764, 0.3736, 0.1366], ["Si", 0.1236, 0.6264, 0.1366], ["Si", 0.3764, 0.8736, 0.1366], ["Si", 0.6236, 0.1264, 0.1366], ["Si", 0.8764, 0.3736, 0.1366], ["Si", 0.6236, 0.6264, 0.1366], ["Si", 0.8764, 0.8736, 0.1366], ["Si", 0.9986, 0.0056, 0.0899], ["Si", 0.247, 0.2483, 0.0895], ["Si", 0.9989, 0.5018, 0.0915], ["Si", 0.254, 0.7467, 0.0916], ["Si", 0.4915, 0.0095, 0.093], ["Si", 0.7452, 0.2547, 0.0924], ["Si", 0.5022, 0.498, 0.091], ["Si", 0.7527, 0.7447, 0.0929], ["Ge", 0.1176, 0.3749, 0.0432], ["Si", 0.3735, 0.1284, 0.0415], ["Ge", 0.13, 0.8735, 0.0461], ["Si", 0.3784, 0.6209, 0.0457], ["Ge", 0.63, 0.3783, 0.0424], ["Si", 0.8682, 0.1389, 0.0462], ["Ge", 0.6155, 0.873, 0.0544], ["Si", 0.8672, 0.6134, 0.0453], ["Si", 0.9755, 0.2679, 0.9964], ["Ge", 0.2739, 0.9729, 0.994], ["Si", 0.9705, 0.7713, 0.0098], ["Ge", 0.2675, 0.4836, 0.997], ["Si", 0.4783, 0.2771, 0.9979], ["Ge", 0.7471, 0.99, 0.0077], ["Si", 0.4915, 0.7646, 0.006], ["Ge", 0.7539, 0.4985, 0.9861], ["Hf", 0.8005, 0.5461, 0.6608], ["O", 0.3299, 0.4687, 0.8705], ["O", 0.4985, 0.6801, 0.581], ["Hf", 0.8812, 0.371, 0.8898], ["O", 0.0508, 0.8438, 0.5664], ["O", 0.7641, 0.1495, 0.6995], ["N", 0.0928, 0.5307, 0.8503], ["O", 0.6249, 0.1194, 0.4766], ["O", 0.4495, 0.5543, 0.6984], ["Hf", 0.6497, 0.7652, 0.6247], ["O", 0.4588, 0.5984, 0.7833], ["O", 0.3029, 0.8655, 0.7091], ["Hf", 0.8801, 0.8942, 0.9325], ["Hf", 0.7925, 0.6482, 0.8473], ["Hf", 0.3087, 0.1124, 0.7927], ["Hf", 0.3762, 0.447, 0.7486], ["O", 0.1931, 0.0418, 0.8472], ["N", 0.9034, 0.3878, 0.5932], ["O", 0.2325, 0.626, 0.7567], ["Hf", 0.1398, 0.2666, 0.7291], ["Hf", 0.3932, 0.911, 0.6515], ["O", 0.5333, 0.2182, 0.9505], ["Hf", 0.8872, 0.2218, 0.5633], ["O", 0.2637, 0.2527, 0.8933], ["N", 0.8796, 0.8914, 0.0004], ["O", 0.7383, 0.9292, 0.764], ["Hf", 0.996, 0.8046, 0.5086], ["O", 0.8966, 0.5565, 0.9005], ["O", 0.9757, 0.4839, 0.674], ["O", 0.7823, 0.7747, 0.9002], ["N", 0.3003, 0.8045, 0.609], ["N", 0.4539, 0.2237, 0.5715], ["N", 0.1995, 0.0947, 0.7396], ["Hf", 0.323, 0.895, 0.8814], ["N", 0.1484, 0.8538, 0.782], ["O", 0.8965, 0.1438, 0.6301], ["N", 0.7999, 0.4385, 0.8296], ["O", 0.4232, 0.7439, 0.8987], ["O", 0.4346, 0.3135, 0.7035], ["Hf", 0.8957, 0.2863, 0.6787], ["O", 0.1256, 0.1237, 0.4654], ["N", 0.7162, 0.989, 0.9454], ["O", 0.8911, 0.3575, 0.964], ["O", 0.3864, 0.8546, 0.9884], ["O", 0.9471, 0.9704, 0.4905], ["O", 0.4612, 0.4795, 0.5057], ["O", 0.8127, 0.2496, 0.5029], ["Hf", 0.419, 0.2491, 0.6385], ["N", 0.9206, 0.7705, 0.818], ["Hf", 0.1167, 0.1173, 0.6225], ["Hf", 0.8503, 0.7761, 0.7513], ["N", 0.9782, 0.5937, 0.7571], ["Hf", 0.7264, 0.0663, 0.6387], ["N", 0.3843, 0.382, 0.9723], ["O", 0.0088, 0.6146, 0.5924], ["N", 0.0974, 0.6524, 0.4767], ["O", 0.9435, 0.0683, 0.8138], ["O", 0.0624, 0.7513, 0.6865], ["Hf", 0.8301, 0.4816, 0.7639], ["N", 0.0923, 0.2732, 0.658], ["O", 0.0543, 0.1579, 0.5636], ["O", 0.1835, 0.5476, 0.9511], ["Hf", 0.3379, 0.7979, 0.7751], ["Hf", 0.1022, 0.6708, 0.8077], ["N", 0.7331, 0.6382, 0.7763], ["O", 0.9991, 0.7461, 0.956], ["Hf", 0.1157, 0.77, 0.6212], ["O", 0.031, 0.2827, 0.8749], ["O", 0.2974, 0.2769, 0.4961], ["O", 0.2997, 0.7613, 0.5055], ["Hf", 0.8649, 0.5588, 0.558], ["Hf", 0.1253, 0.9292, 0.7201], ["Hf", 0.4142, 0.8189, 0.5527], ["Hf", 0.601, 0.247, 0.726], ["O", 0.5857, 0.7312, 0.9662], ["N", 0.4727, 0.9595, 0.5082], ["O", 0.9434, 0.9458, 0.7297], ["O", 0.1162, 0.7814, 0.875], ["O", 0.1061, 0.9509, 0.6484], ["N", 0.8338, 0.7192, 0.5112], ["Hf", 0.8542, 0.09, 0.7604], ["Hf", 0.6395, 0.3252, 0.8319], ["O", 0.2984, 0.7122, 0.8323], ["N", 0.3949, 0.9435, 0.8168], ["N", 0.5039, 0.761, 0.667], ["N", 0.7431, 0.4018, 0.7024], ["O", 0.9322, 0.4763, 0.5009], ["O", 0.5661, 0.1598, 0.6602], ["Hf", 0.035, 0.9267, 0.8337], ["O", 0.548, 0.3721, 0.7743], ["O", 0.2175, 0.4299, 0.7118], ["O", 0.2002, 0.4014, 0.5694], ["N", 0.259, 0.3071, 0.7889], ["Hf", 0.3669, 0.3714, 0.5462], ["N", 0.7334, 0.604, 0.6025], ["Hf", 0.5776, 0.6725, 0.7282], ["O", 0.4791, 0.9686, 0.9077], ["Hf", 0.1101, 0.5851, 0.7092], ["O", 0.6511, 0.9797, 0.8533], ["N", 0.2377, 0.9912, 0.9357], ["O", 0.5525, 0.4479, 0.8719], ["Hf", 0.5513, 0.0792, 0.5529], ["O", 0.9895, 0.9993, 0.897], ["O", 0.5067, 0.2125, 0.8607], ["Hf", 0.3943, 0.6127, 0.6358], ["Hf", 0.1828, 0.3722, 0.8482], ["O", 0.7411, 0.2468, 0.8853], ["O", 0.0581, 0.1829, 0.9649], ["O", 0.6132, 0.6924, 0.8565], ["Hf", 0.4464, 0.6076, 0.852], ["O", 0.6312, 0.6181, 0.4723], ["N", 0.5268, 0.9424, 0.5992], ["O", 0.6981, 0.1837, 0.7841], ["O", 0.5226, 0.8252, 0.7572], ["Hf", 0.6181, 0.1015, 0.9034], ["Hf", 0.5971, 0.8199, 0.9085], ["Hf", 0.5753, 0.9795, 0.7931], ["O", 0.4817, 0.115, 0.7598], ["Hf", 0.1313, 0.121, 0.909], ["O", 0.2031, 0.5931, 0.642], ["Hf", 0.0821, 0.438, 0.6147], ["Hf", 0.4239, 0.3365, 0.9053], ["N", 0.7414, 0.6966, 0.6904], ["Hf", 0.0719, 0.6272, 0.91], ["O", 0.3035, 0.105, 0.6374], ["O", 0.7222, 0.1254, 0.5748], ["O", 0.4087, 0.4346, 0.615], ["O", 0.7674, 0.8995, 0.6354], ["N", 0.9575, 0.2607, 0.741]]}, "definitions": "The barrier for holes is the channel's valence edge less the insulator's, and that for electrons is the insulator's conduction edge less the channel's. By our own rule, the glass's valence edge passes over one filled level for every 20 anions, which in oxides usually puts it 0.2 to 0.7 eV under the highest, and with nitrogen can put it further. Its conduction edge passes over up to as many empty levels that are spread over fewer than ten atoms.", "run_times": ["r²SCAN and HSE06 on the channel's crystal in our DFT code (8 atoms): 120 s on 16 vCPUs (Intel Xeon).", "melt, quench and vibrations of the glass with PET-MAD, 6 runs (104 atoms): 945 to 2,884 s each on 4 vCPUs (AMD EPYC, Intel Xeon).", "r²SCAN relaxation of the glass in our DFT code, 6 runs (104 atoms): 218 to 362 s each on 16 vCPUs (AMD EPYC, Intel Xeon).", "levels of the glass in our DFT code, once with HSE06 and twice with dielectric-dependent PBE0, 6 runs (104 atoms): 527 to 971 s each on 16 vCPUs (AMD EPYC, Intel Xeon).", "melt and quench of the insulator on the channel with PET-MAD, 10 runs (217 atoms): 574 to 1,238 s each on 16 vCPUs (AMD EPYC, Intel Xeon).", "r²SCAN relaxation of the stack in our DFT code, 10 runs (217 atoms): 210 to 657 s each on 16 vCPUs (AMD EPYC, Intel Xeon)."]}